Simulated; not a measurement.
{"material": "amorphous SiO₂/largely crystalline HfO₂ with an oxide layer of 75% La and 25% Hg", "family": "dipole layers between amorphous silica and largely crystalline hafnia", "design": {"dopant": "La", "codopant": "Hg", "share": 25}, "added_cations_1e14_per_cm2": {"Hg": 1.81, "La": 5.44}, "method": "Learned potentials made this structure. NEP89 quenched the two films, and PET-MAD relaxed them, and then, with every mass set to 25 u, melted the middle of the stack at 5000 K, held it at 3200 K for 4.5 ps, cooled it to 1400 K in 9 ps and then to 100 K, and relaxed it. r²SCAN at 500 eV (PAW, Γ point, dipole correction) then relaxed it for up to 12 steps, towards 0.12 eV/Å. Atoms tagged 0 stayed where the potentials put them, and those tagged 2 moved as one body. The undoped stacks' and crystalline oxides' values were calculated beforehand in the DFT code, with the same PAW files. A threshold shift is the vacuum step of a blank, which is the same stack with a layer of HfO₂, less this stack's.", "check_against_measurements": "This method missed its check: for six elements, differences between mean shifts were 0.32 V off, where 0.25 was allowed and predicting no change gives 0.44. That supports a large change's direction, and not its size. The other quantities are unchecked. No measured shift was compared for Hg.", "limits": "There is no silicon channel, gate metal or fixed charge, and the layer was put at the interface by hand. The potentials have no explicit long-range electrostatics. PET-MAD's energies favour large dipoles more than r²SCAN's do, so it probably exaggerates differences between layers. The slab's free faces can set its gap. The melt's height is fixed by an assumed volume for each oxide, which the added thickness mostly repeats.", "note": "This is one small glass. Its step scatters from glass to glass by 0.6 to 1.2 V, depending on the layer, so only the mean of many is a prediction. A state's shares are as the DFT code divides it among the atoms, and another division would give other shares.", "zero_of_the_shifts": "The blank only adds HfO₂ to HfO₂, which should shift nothing, yet its vacuum step lies 0.26 ± 0.05 V from that of the stack with no layer, for an unknown cause. So the zero of these shifts is unsure by about that much, and those from the blank were mostly more negative than the measured ones.", "threshold_shift_of_all_cells_V": {"mean": -0.756, "standard_error": 0.068, "cells": 102, "mean_from_the_stack_with_no_layer": -0.483}, "r2SCAN": {"vacuum_step_hafnia_less_silica_eV": -0.917, "slab_gap_eV": 2.282, "highest_filled_state_shares": {"Si": 0.0, "O": 0.95, "Hf": 0.03, "La": 0.02, "Hg": 0.0}, "lowest_empty_state_shares": {"Si": 0.01, "O": 0.5, "Hf": 0.04, "La": 0.01, "Hg": 0.45}, "threshold_shift_V": -0.71, "largest_force_left_eV_per_angstrom": 0.499, "dopants": {"Hg": {"effective_coordination_number": 2.52, "oxygen_bond_angstrom": 2.164, "share_of_its_oxygens_on_Si": 0.4, "share_of_its_oxygens_on_Hf": 0.8}, "La": {"effective_coordination_number": 5.79, "oxygen_bond_angstrom": 2.438, "share_of_its_oxygens_on_Si": 0.21, "share_of_its_oxygens_on_Hf": 0.79}}, "Si_O_Si_bridges": 43, "oxygens_on_one_Si": 10, "O_O_bonds": 0}, "structure_from_the_learned_potentials": {"cell_angstrom": [10.5, 10.5, 29.0], "elements": "Si Si O O Si O O Si O Si Si Si O O O O Si Si O O O O Si O O O O O Si O Si O O O O O Si O Si O Si O O O O O O O O O Si O Si Si Si Si O Si O O O O O Si Si O O O O O O Si O O O O O O Hf O O O O O Hf O O Hf O Hf O O Hf O O O Hf Hf O Hf Hf O O Hf O O O O Hf Hf O Hf Hf Hf O O O O Hf O O O O O O O Hf O Hf Hf O O Hf O O O O Hf Hf Hf O Hf O O La La O Hg O O O O La Hg O O O La O La O La O", "tags": "1001111011100101110100101010010110101001110001111110100011100001001110101122122121122222211111211212222112122221212111122211111121222121212111221111111111111111111", "positions_angstrom": [[1.742, 10.159, 14.545], [10.06, 7.42, 6.11], [2.42, 7.739, 7.249], [3.605, 8.112, 9.556], [3.482, 0.17, 16.944], [0.651, 3.386, 9.326], [6.108, 5.75, 9.772], [6.4, 3.985, 6.657], [5.527, 10.177, 10.343], [2.423, 1.279, 11.841], [7.924, 2.495, 11.421], [7.18, 6.887, 5.804], [9.618, 8.591, 7.162], [10.118, 9.631, 12.111], [2.889, 2.609, 8.173], [0.518, 9.321, 9.519], [0.414, 3.411, 10.936], [7.361, 4.75, 9.41], [6.654, 5.325, 5.714], [9.755, 7.392, 10.96], [2.307, 5.9, 5.453], [6.117, 7.909, 5.073], [4.902, 5.278, 10.799], [0.992, 3.598, 6.647], [4.077, 4.236, 9.847], [8.722, 7.001, 5.244], [3.914, 1.532, 17.697], [6.251, 1.048, 8.22], [8.091, 9.01, 7.527], [5.498, 4.733, 12.158], [3.432, 8.661, 8.099], [2.05, 0.584, 10.436], [2.87, 9.662, 18.128], [0.709, 1.144, 8.094], [7.18, 3.446, 10.335], [4.889, 4.062, 7.226], [9.374, 5.86, 11.245], [2.571, 5.163, 7.927], [4.986, 8.916, 5.698], [1.692, 7.995, 11.444], [1.48, 0.032, 9.019], [2.292, 0.527, 15.846], [0.806, 8.001, 5.206], [0.138, 6.085, 6.871], [6.625, 2.439, 6.076], [7.38, 2.802, 12.92], [7.608, 1.038, 10.735], [8.339, 5.678, 12.47], [1.692, 2.738, 11.745], [8.758, 5.421, 9.795], [3.235, 7.87, 11.08], [2.778, 10.134, 8.092], [0.244, 8.665, 11.024], [1.266, 2.675, 7.982], [3.678, 4.028, 8.293], [6.469, 0.862, 6.596], [3.883, 6.436, 11.365], [4.988, 10.337, 11.865], [9.55, 2.629, 11.329], [7.447, 4.266, 7.856], [7.717, 10.283, 6.54], [4.834, 8.659, 7.305], [3.55, 8.438, 5.012], [6.819, 0.256, 9.559], [1.484, 5.181, 6.701], [7.299, 7.582, 7.29], [4.061, 1.205, 11.968], [7.782, 9.549, 9.021], [1.971, 0.505, 13.185], [5.354, 0.035, 5.671], [3.988, 9.011, 11.985], [2.321, 7.546, 5.634], [2.402, 0.635, 20.318], [10.245, 4.49, 19.852], [3.639, 4.319, 23.937], [6.084, 7.814, 23.985], [6.83, 10.288, 17.947], [6.404, 6.062, 22.173], [7.521, 0.814, 22.453], [7.574, 7.552, 20.404], [3.683, 6.058, 21.977], [2.437, 4.076, 20.197], [10.239, 7.935, 19.814], [8.938, 9.561, 21.976], [7.521, 4.313, 22.459], [8.892, 7.814, 23.934], [3.638, 0.814, 23.928], [2.272, 7.811, 22.454], [6.079, 0.809, 23.978], [4.272, 4.881, 16.264], [0.868, 6.31, 17.263], [7.539, 4.647, 20.285], [1.035, 9.589, 19.518], [2.48, 8.686, 14.559], [8.885, 0.816, 23.929], [6.15, 6.801, 14.366], [1.956, 6.918, 15.669], [10.186, 6.061, 23.562], [2.416, 8.214, 20.331], [2.272, 4.313, 22.459], [4.937, 9.559, 23.556], [6.403, 2.564, 22.17], [1.158, 9.562, 22.175], [1.067, 4.356, 18.284], [3.927, 6.911, 16.48], [6.083, 4.309, 23.988], [7.99, 4.962, 15.467], [8.931, 2.567, 21.976], [4.934, 6.06, 23.564], [2.269, 0.814, 22.457], [3.682, 2.57, 21.978], [9.102, 6.222, 19.927], [7.524, 7.811, 22.458], [6.366, 1.568, 18.745], [1.153, 6.061, 22.168], [10.406, 9.895, 17.891], [4.711, 10.008, 16.105], [8.427, 2.449, 18.391], [9.631, 2.372, 19.974], [8.89, 4.319, 23.934], [3.685, 9.559, 21.972], [1.152, 2.562, 22.167], [7.671, 1.09, 20.338], [5.185, 7.963, 19.161], [5.213, 3.244, 19.465], [8.394, 6.163, 18.046], [3.423, 2.399, 19.573], [8.173, 0.568, 15.146], [10.184, 9.561, 23.564], [7.709, 4.198, 17.363], [0.834, 7.809, 23.984], [0.828, 0.814, 23.986], [4.934, 2.562, 23.563], [10.261, 0.52, 20.228], [0.832, 4.31, 23.985], [6.491, 2.631, 16.923], [3.641, 7.812, 23.927], [4.048, 9.392, 19.886], [10.183, 2.562, 23.561], [9.439, 6.305, 16.192], [0.736, 2.398, 18.514], [6.778, 4.947, 13.652], [6.408, 9.56, 22.165], [8.931, 6.064, 21.976], [6.177, 1.529, 14.828], [8.394, 9.505, 19.455], [0.188, 10.046, 14.884], [4.521, 7.969, 14.043], [5.4, 3.95, 14.854], [5.903, 5.35, 17.526], [2.658, 5.266, 14.988], [0.232, 4.943, 11.44], [8.768, 9.16, 13.935], [0.826, 3.446, 14.491], [3.006, 4.127, 17.615], [6.016, 10.241, 13.085], [4.946, 0.679, 19.934], [9.994, 1.141, 16.551], [8.282, 7.939, 15.992], [6.064, 8.059, 16.917], [9.851, 4.237, 17.01], [5.363, 5.594, 19.869], [0.137, 6.973, 14.762]]}, "structure_after_r2SCAN": {"cell_angstrom": [10.5, 10.5, 29.0], "elements": "Si Si O O Si O O Si O Si Si Si O O O O Si Si O O O O Si O O O O O Si O Si O O O O O Si O Si O Si O O O O O O O O O Si O Si Si Si Si O Si O O O O O Si Si O O O O O O Si O O O O O O Hf O O O O O Hf O O Hf O Hf O O Hf O O O Hf Hf O Hf Hf O O Hf O O O O Hf Hf O Hf Hf Hf O O O O Hf O O O O O O O Hf O Hf Hf O O Hf O O O O Hf Hf Hf O Hf O O La La O Hg O O O O La Hg O O O La O La O La O", "tags": "1001111011100101110100101010010110101001110001111110100011100001001110101122122121122222211111211212222112122221212111122211111121222121212111221111111111111111111", "positions_angstrom": [[1.782, 9.992, 14.352], [10.06, 7.42, 6.11], [2.42, 7.739, 7.249], [3.658, 8.077, 9.539], [3.561, 0.005, 16.664], [0.694, 3.395, 9.339], [6.142, 5.728, 9.765], [6.4, 3.985, 6.657], [5.529, 10.118, 10.277], [2.488, 1.269, 11.783], [8.024, 2.431, 11.349], [7.18, 6.887, 5.804], [9.618, 8.591, 7.162], [10.197, 9.775, 11.898], [2.889, 2.609, 8.173], [0.578, 9.257, 9.432], [0.473, 3.391, 10.941], [7.42, 4.765, 9.4], [6.654, 5.325, 5.714], [9.764, 7.416, 11.07], [2.307, 5.9, 5.453], [6.117, 7.909, 5.073], [4.942, 5.24, 10.777], [0.992, 3.598, 6.647], [4.088, 4.218, 9.842], [8.722, 7.001, 5.244], [3.988, 1.37, 17.396], [6.251, 1.048, 8.22], [8.091, 9.01, 7.527], [5.562, 4.653, 12.102], [3.432, 8.661, 8.099], [2.057, 0.619, 10.385], [3.036, 9.428, 17.802], [0.709, 1.144, 8.094], [7.321, 3.44, 10.304], [4.889, 4.062, 7.226], [9.414, 5.859, 11.255], [2.571, 5.163, 7.927], [4.986, 8.916, 5.698], [1.719, 7.974, 11.392], [1.482, 0.027, 8.989], [2.313, 0.383, 15.64], [0.806, 8.001, 5.206], [0.138, 6.085, 6.871], [6.625, 2.439, 6.076], [7.484, 2.704, 12.847], [7.635, 0.997, 10.69], [8.38, 5.625, 12.475], [1.766, 2.755, 11.791], [8.8, 5.481, 9.789], [3.256, 7.822, 11.045], [2.778, 10.134, 8.092], [0.288, 8.668, 10.947], [1.266, 2.675, 7.982], [3.678, 4.028, 8.293], [6.469, 0.862, 6.596], [3.926, 6.398, 11.368], [5.038, 10.273, 11.807], [9.651, 2.536, 11.313], [7.447, 4.266, 7.856], [7.717, 10.283, 6.54], [4.834, 8.659, 7.305], [3.55, 8.438, 5.012], [6.824, 0.227, 9.526], [1.484, 5.181, 6.701], [7.299, 7.582, 7.29], [4.127, 1.147, 11.918], [7.802, 9.527, 9.024], [2.009, 0.456, 13.075], [5.354, 0.035, 5.671], [4.035, 8.942, 11.987], [2.321, 7.546, 5.634], [2.613, 0.337, 19.986], [10.52, 4.271, 19.523], [3.823, 4.059, 23.57], [6.268, 7.553, 23.617], [6.956, 10.093, 17.634], [6.588, 5.801, 21.805], [7.705, 0.553, 22.085], [7.815, 7.305, 19.996], [3.867, 5.798, 21.609], [2.776, 3.943, 19.772], [10.463, 7.683, 19.477], [9.122, 9.301, 21.608], [7.705, 4.052, 22.091], [9.076, 7.553, 23.566], [3.822, 0.554, 23.56], [2.456, 7.55, 22.087], [6.263, 0.549, 23.61], [4.543, 4.904, 15.851], [1.006, 6.046, 16.923], [7.684, 4.437, 19.706], [1.233, 9.335, 19.191], [2.56, 8.563, 14.368], [9.069, 0.555, 23.562], [5.939, 6.279, 14.525], [2.107, 6.87, 15.464], [10.37, 5.801, 23.194], [2.631, 7.926, 19.964], [2.456, 4.052, 22.091], [5.121, 9.299, 23.189], [6.587, 2.303, 21.803], [1.342, 9.302, 21.807], [1.46, 4.156, 18.026], [3.978, 6.875, 16.264], [6.267, 4.048, 23.621], [8.164, 4.6, 15.391], [9.115, 2.306, 21.609], [5.119, 5.8, 23.197], [2.453, 0.553, 22.09], [3.866, 2.309, 21.611], [9.355, 6.005, 19.588], [7.708, 7.551, 22.091], [6.578, 1.34, 18.547], [1.337, 5.8, 21.8], [10.586, 9.672, 17.598], [4.787, 9.883, 15.79], [8.797, 2.329, 18.028], [9.937, 2.158, 19.664], [9.074, 4.059, 23.567], [3.869, 9.299, 21.605], [1.336, 2.302, 21.8], [7.923, 0.887, 19.975], [5.354, 7.72, 18.868], [5.37, 3.004, 19.15], [8.908, 5.723, 17.644], [3.61, 2.076, 19.312], [8.306, 0.508, 14.896], [10.368, 9.3, 23.196], [7.675, 4.061, 17.366], [1.018, 7.549, 23.617], [1.012, 0.553, 23.618], [5.118, 2.302, 23.196], [10.48, 0.29, 19.904], [1.016, 4.049, 23.617], [6.635, 2.445, 16.802], [3.825, 7.552, 23.559], [4.222, 9.154, 19.573], [10.367, 2.302, 23.194], [9.512, 6.105, 15.746], [1.169, 2.204, 18.346], [6.904, 4.614, 13.555], [6.592, 9.3, 21.797], [9.115, 5.803, 21.608], [6.203, 1.289, 14.835], [8.647, 9.286, 19.107], [0.235, 9.796, 14.647], [4.724, 7.715, 13.738], [5.509, 3.608, 14.669], [6.044, 5.274, 17.28], [2.992, 5.343, 14.475], [0.257, 4.916, 11.461], [8.752, 9.242, 13.583], [1.283, 4.038, 14.43], [3.246, 4.128, 17.086], [6.139, 10.099, 12.951], [5.123, 0.457, 19.627], [10.195, 1.046, 16.278], [8.383, 7.688, 15.526], [6.15, 7.946, 16.687], [10.716, 3.454, 16.125], [5.306, 5.346, 19.595], [0.399, 6.478, 14.395]]}, "run_times": ["melt and quench of 2 cells with the learned potential PET-MAD, 64 runs (163 atoms): 2,840 to 6,545 s each on 4 vCPUs (AMD EPYC, Intel Xeon).", "r²SCAN relaxation, 112 runs (163 atoms): 130 to 1,193 s each on 16 vCPUs (AMD EPYC, Intel Xeon).", "HSE06 single point, 4 runs (163 atoms): 837 to 1,008 s each on 16 vCPUs (Intel Xeon)."]}